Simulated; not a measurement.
{"formula": "RuPd2Pt8", "space_group": "C2/m", "property": "relaxed structure and formation energy", "method": {"name": "r²SCAN", "program": "dft", "known_error": "On alloys and other crystals with few anions or none in our tests, it missed measured formation enthalpies by 0.05 eV per atom and volumes by 1.5% on average. Its competing phases and elements may have used any of our builds. Put on one zero, their energies agreed within 0.13 meV per atom in nine of ten, but about one magnetic run in fifty ended in another state."}, "notes": ["A learned potential took the relaxation's first steps, and DFT finished it. No distortion of lower symmetry was looked for, except any that an order of spins or orbitals brings, so the crystal may be unstable against one.", "The values with spin–orbit coupling rest on a further run, with no atom moved and the spins started along c. All the others leave it out.", "The hull is built from a list of measured and predicted phases of these elements, in the same method. Most of those were relaxed by a learned potential and then loosely by DFT, which in a few left the potential's cell as it was.", "In our tests the cohesive energies of 22 transition metals missed by 0.4 eV per atom on average, and a compound carries its elements' errors in proportion.", "The states at the Fermi level are averaged over about 0.1 eV.", "A label such as Pt1 counts that element's sites, in the structure's order.", "The formation energy is relative to hcp Ru, fcc Pd (ferromagnetic in r²SCAN, unlike the real metal; the moments lower that metal by about 10 meV per Pd atom) and fcc Pt.", "Our list of phases has no other structure of this formula, so none was compared.", "The magnetic orders were compared without spin–orbit coupling, which is strong on Ru, and can change which is lowest.", "r²SCAN can give a metal moments that are too large, or that the real one lacks, and can choose the wrong order."], "values": {"formation_energy_eV_per_atom": -0.018, "energy_above_hull_meV_per_atom": 11, "cohesive_energy_eV_per_atom": 5.47, "band_gap_eV": 0.0, "states_at_fermi_level_per_eV_per_atom": 1.24, "unenhanced_sommerfeld_coefficient_mJ_per_K2_per_mol_of_atoms": 2.91, "density_g_per_cm3": 18.68, "volume_Å3_per_atom": 15.15, "magnetic_order": "ferromagnetic", "kind_of_order_is_decided_in_this_method": true, "net_moment_μB_per_formula_unit": 5.07, "formation_energy_with_spin_orbit_eV_per_atom": -0.018, "band_gap_with_spin_orbit_eV": 0.0, "states_at_fermi_level_with_spin_orbit_per_eV_per_atom": 1.29, "dimensions_of_bonding": 3, "is_polar": false, "nearest_neighbours_Å": {"Ru–Pt": 2.73, "Pt–Pt": 2.74, "Pd–Pd": 2.77}, "neighbours": {"Ru": "12 Pt at 2.73 to 2.77 Å [cuboctahedron]", "Pd": "2 Pd at 2.77 Å and 10 Pt at 2.77 to 2.82 Å [cuboctahedron]", "Pt1": "1 Ru at 2.73 Å, 8 Pt at 2.75 to 2.84 Å and 3 Pd (2 at 2.78 and 1 at 2.79 Å) [cuboctahedron]", "Pt2": "8 Pt at 2.75 to 2.84 Å, 1 Ru at 2.76 Å and 3 Pd (2 at 2.79 and 1 at 2.80 Å) [cuboctahedron]", "Pt3": "7 Pt at 2.74 to 2.81 Å, 2 Ru at 2.75 Å and 3 Pd (1 at 2.80 and 2 at 2.82 Å) [cuboctahedron]", "Pt4": "9 Pt at 2.74 to 2.82 Å, 2 Ru at 2.77 Å and 1 Pd at 2.77 Å [cuboctahedron]"}, "shortest_distances_of_other_pairs_Å": {"Ru–Ru": 3.92, "Ru–Pd": 3.96}, "lowest_mixture_of_other_formulas": [{"formula": "PdPt3", "space_group": "Cmmm", "share_of_atoms": 0.727, "formation_energy_eV_per_atom": -0.03, "structure_is_from": "Alexandria"}, {"formula": "RuPt", "space_group": "P4/nmm", "share_of_atoms": 0.182, "formation_energy_eV_per_atom": -0.037, "structure_is_from": "Alexandria"}, {"formula": "Pt", "share_of_atoms": 0.091}], "energy_above_that_mixture_meV_per_atom": 11}, "structure": {"cell": {"a": 14.176, "b": 3.919, "c": 6.217, "beta": 105.24}, "sites": [["Ru", "2a", 0, 0, 0], ["Pd", "4i", 0.2746, 0, 0.3668], ["Pt", "4i", 0.0899, 0, 0.4451], ["Pt", "4i", 0.1807, 0, 0.9099], ["Pt", "4i", 0.3657, 0, 0.824], ["Pt", "4i", 0.4549, 0, 0.2713]], "relaxed_in": "r²SCAN", "before_relaxation": {"source": "a calculated one from the Alexandria database", "space_group": "C2/m", "cell": {"a": 14.275, "b": 3.933, "c": 6.262, "beta": 105.36}, "sites": [["Ru", "2a", 0, 0, 0], ["Pd", "4i", 0.2732, 0, 0.3642], ["Pt", "4i", 0.0897, 0, 0.4458], ["Pt", "4i", 0.18, 0, 0.9098], ["Pt", "4i", 0.3658, 0, 0.8236], ["Pt", "4i", 0.4546, 0, 0.2717]]}}, "run_times": {"relaxation_and_ground_state": ["The learned potential PET-MAD, first guess at the structure, which DFT may not use (11 atoms): 11 s on 4 vCPUs (Intel Xeon).", "r²SCAN single point, 2 runs (11 atoms): 12 s (72 k-points, spin-polarised) and 13 s (315 k-points, light settings) on 4 vCPUs (AMD EPYC).", "r²SCAN single point, 16 runs (spin-polarised): from 10 s (11 atoms, 315 k-points, light settings) to 65 s (44 atoms, 96 k-points, light settings) on 16 vCPUs, summing to 7.5 min.", "r²SCAN relaxation, 3 runs (spin-polarised): from 23 s (11 atoms, 225 k-points, 5 steps) to 99 s (22 atoms, 320 k-points, 4 steps) on 16 vCPUs (AMD EPYC), summing to 2.6 min.", "r²SCAN single point with band energies (11 atoms, 640 k-points, bands at 383 k-points, spin-polarised): 54 s on 16 vCPUs (Intel Xeon).", "r²SCAN single point with density of states (11 atoms, 135 k-points, 1,080-point k-mesh for the density of states, spin-polarised): 24 s on 16 vCPUs (Intel Xeon).", "r²SCAN+SOC single point with density of states (11 atoms, 135 k-points, 1,080-point k-mesh for the density of states): 2.9 min on 16 vCPUs (Intel Xeon).", "Together these used 3.8 vCPU-hours."]}}